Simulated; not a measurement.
{"material": "amorphous Ba₂P₂O₇ on 4H-SiC", "family": "amorphous insulators on GaN and silicon carbide", "design": {"channel": "4H-SiC", "host": "P", "guest": "Ba", "share": 0.5, "nitrogen": 0}, "what": "one periodic stack of amorphous Ba₂P₂O₇ and 4H-SiC(0001), with two interfaces", "formula": "Ba18C120H24O75P18Si120", "method": "Quenched from the melt with the learned potential PET-MAD, and partly relaxed in r²SCAN with the channel's inner planes held. The barriers use this stack's line-up, HSE06 edges for the channel, and dielectric-dependent PBE0 edges for the vibrating glass. The channel is two mirrored halves, whose backs are capped with hydrogen and face each other across a gap.", "check_against_measurements": {"summary": "Barriers for holes were compared with 18 photoemission values from three groups, mostly of simple oxides on GaN. A change of insulator within one group's values was 0.63 eV off, against 1.03 eV for predicting no change, but among the metal oxides alone it was hardly better than predicting no change. Barriers for electrons failed the same check (1.6 eV off, no better than no change), and oxynitrides, the interface's own dipole and the other properties are unchecked.", "properties": {"barrier for holes": {"bar": "missed, with an error in a change of 0.63 eV, where 0.5 was allowed and predicting no change gives 1.03", "least_change_taken_as_resolved": "0.65 eV"}}, "failed": {"barrier for electrons": "an error in a change of 1.63 eV, against a bar of 0.50 and 1.60 for predicting no change"}}, "known_limit": "Against 12 measured cases on GaN and SiC, ten of this method's conduction edges were within about 0.8 eV, as often high as low. MgO's was about 3 eV too low, and that of an oxide of Al and Ti 1.5 eV too high. So a change in the barrier for electrons between insulators was no better than predicting none.", "caveats": ["By our own rule, a cell is partly crystallised if its cations' strongest Bragg peak is over half a perfect crystal's. Glassy ones have 0.15 to 0.4 of it, and some lie between.", "The hybrid's gaps of these glasses can miss those of real films by about 2 eV either way. Silica's is 9.9 eV against a measured 8.9 (Afanas'ev and Stesmans, 2000), and MgO's barriers on GaN are 2.3 eV for holes and 0.1 for electrons, against a measured 1.2 and 2.8 (Supardan and colleagues, 2019)."], "quench_ps": 13.8, "partly_crystallised": false, "strongest_bragg_peak_of_the_cations": 0.27, "barriers_ev": {"electrons": 2.28, "holes": 2.401}, "r2scan_gap_at_one_k_point_ev": 1.992, "largest_force_left_ev_angstrom": 0.394, "structure_from_learned_potential": {"lattice_angstrom": [[9.228, 5.328, 0.0], [-9.228, 5.328, 0.0], [0.0, 0.0, 48.078]], "sites_fractional": [["Si", 0.9993, 0.4974, 0.5665], ["Si", 0.1631, 0.8342, 0.5695], ["Si", 0.9999, 0.0072, 0.5675], ["Si", 0.1621, 0.3348, 0.569], ["Si", 0.3336, 0.6738, 0.571], ["Si", 0.3324, 0.1624, 0.57], ["Si", 0.5014, 0.4971, 0.5715], ["Si", 0.6575, 0.8195, 0.5758], ["Si", 0.5028, 0.0002, 0.5704], ["Si", 0.6657, 0.3345, 0.5693], ["Si", 0.8397, 0.667, 0.5683], ["Si", 0.8318, 0.1684, 0.5672], ["C", 0.1646, 0.6681, 0.5568], ["C", 0.3315, 0.997, 0.5572], ["C", 0.1695, 0.1712, 0.5568], ["C", 0.3335, 0.5014, 0.5593], ["C", 0.5017, 0.8336, 0.5572], ["C", 0.4978, 0.3308, 0.557], ["C", 0.669, 0.6638, 0.5588], ["C", 0.8273, 0.9976, 0.5575], ["C", 0.6668, 0.1705, 0.5563], ["C", 0.8329, 0.4989, 0.5559], ["C", 0.9998, 0.8379, 0.5563], ["C", 0.9998, 0.3327, 0.5543], ["Si", 0.1672, 0.6677, 0.5174], ["Si", 0.333, 0.9991, 0.5178], ["Si", 0.1676, 0.1679, 0.5173], ["Si", 0.3339, 0.5005, 0.5184], ["Si", 0.5012, 0.8335, 0.5183], ["Si", 0.4994, 0.3326, 0.5176], ["Si", 0.6666, 0.6668, 0.5184], ["Si", 0.8307, 0.9986, 0.5179], ["Si", 0.6664, 0.1673, 0.5173], ["Si", 0.8326, 0.4993, 0.5168], ["Si", 0.9999, 0.8342, 0.517], ["Si", 0.0, 0.3329, 0.5161], ["C", 0.1667, 0.5, 0.5046], ["C", 0.3333, 0.8333, 0.5046], ["C", 0.1667, 1.0, 0.5046], ["C", 0.3333, 0.3333, 0.5046], ["C", 0.5, 0.6667, 0.5046], ["C", 0.5, 0.1667, 0.5046], ["C", 0.6667, 0.5, 0.5046], ["C", 0.8333, 0.8333, 0.5046], ["C", 0.6667, 1.0, 0.5046], ["C", 0.8333, 0.3333, 0.5046], ["C", 0.0, 0.6667, 0.5046], ["C", 0.0, 0.1667, 0.5046], ["Si", 0.1667, 0.5, 0.4653], ["Si", 0.3333, 0.8333, 0.4653], ["Si", 0.1667, 1.0, 0.4653], ["Si", 0.3333, 0.3333, 0.4653], ["Si", 0.5, 0.6667, 0.4653], ["Si", 0.5, 0.1667, 0.4653], ["Si", 0.6667, 0.5, 0.4653], ["Si", 0.8333, 0.8333, 0.4653], ["Si", 0.6667, 1.0, 0.4653], ["Si", 0.8333, 0.3333, 0.4653], ["Si", 0.0, 0.6667, 0.4653], ["Si", 0.0, 0.1667, 0.4653], ["C", 0.1667, 0.6667, 0.4521], ["C", 0.3333, 0.0, 0.4521], ["C", 0.1667, 0.1667, 0.4521], ["C", 0.3333, 0.5, 0.4521], ["C", 0.5, 0.8333, 0.4521], ["C", 0.5, 0.3333, 0.4521], ["C", 0.6667, 0.6667, 0.4521], ["C", 0.8333, 0.0, 0.4521], ["C", 0.6667, 0.1667, 0.4521], ["C", 0.8333, 0.5, 0.4521], ["C", 0.0, 0.8333, 0.4521], ["C", 0.0, 0.3333, 0.4521], ["Si", 0.1667, 0.6667, 0.4129], ["Si", 0.3333, 0.0, 0.4129], ["Si", 0.1667, 0.1667, 0.4129], ["Si", 0.3333, 0.5, 0.4129], ["Si", 0.5, 0.8333, 0.4129], ["Si", 0.5, 0.3333, 0.4129], ["Si", 0.6667, 0.6667, 0.4129], ["Si", 0.8333, 0.0, 0.4129], ["Si", 0.6667, 0.1667, 0.4129], ["Si", 0.8333, 0.5, 0.4129], ["Si", 0.0, 0.8333, 0.4129], ["Si", 0.0, 0.3333, 0.4129], ["C", 1.0, 0.5, 0.3999], ["C", 0.1667, 0.8333, 0.3999], ["C", 0.0, 0.0, 0.3999], ["C", 0.1667, 0.3333, 0.3999], ["C", 0.3333, 0.6667, 0.3999], ["C", 0.3333, 0.1667, 0.3999], ["C", 0.5, 0.5, 0.3999], ["C", 0.6667, 0.8333, 0.3999], ["C", 0.5, 1.0, 0.3999], ["C", 0.6667, 0.3333, 0.3999], ["C", 0.8333, 0.6667, 0.3999], ["C", 0.8333, 0.1667, 0.3999], ["Si", 1.0, 0.5, 0.3605], ["Si", 0.1667, 0.8333, 0.3605], ["Si", 0.0, 0.0, 0.3605], ["Si", 0.1667, 0.3333, 0.3605], ["Si", 0.3333, 0.6667, 0.3605], ["Si", 0.3333, 0.1667, 0.3605], ["Si", 0.5, 0.5, 0.3605], ["Si", 0.6667, 0.8333, 0.3605], ["Si", 0.5, 1.0, 0.3605], ["Si", 0.6667, 0.3333, 0.3605], ["Si", 0.8333, 0.6667, 0.3605], ["Si", 0.8333, 0.1667, 0.3605], ["C", 0.1667, 0.6667, 0.3474], ["C", 0.3333, 0.0, 0.3474], ["C", 0.1667, 0.1667, 0.3474], ["C", 0.3333, 0.5, 0.3474], ["C", 0.5, 0.8333, 0.3474], ["C", 0.5, 0.3333, 0.3474], ["C", 0.6667, 0.6667, 0.3474], ["C", 0.8333, 0.0, 0.3474], ["C", 0.6667, 0.1667, 0.3474], ["C", 0.8333, 0.5, 0.3474], ["C", 0.0, 0.8333, 0.3474], ["C", 0.0, 0.3333, 0.3474], ["H", 0.1667, 0.6667, 0.3251], ["H", 0.3333, 0.0, 0.3251], ["H", 0.1667, 0.1667, 0.3251], ["H", 0.3333, 0.5, 0.3251], ["H", 0.5, 0.8333, 0.3251], ["H", 0.5, 0.3333, 0.3251], ["H", 0.6667, 0.6667, 0.3251], ["H", 0.8333, 0.0, 0.3251], ["H", 0.6667, 0.1667, 0.3251], ["H", 0.8333, 0.5, 0.3251], ["H", 0.0, 0.8333, 0.3251], ["H", 0.0, 0.3333, 0.3251], ["Si", 0.9982, 0.4981, 0.0012], ["Si", 0.1633, 0.8308, 0.002], ["Si", 0.0019, 0.0001, 0.9975], ["Si", 0.1692, 0.3391, 0.999], ["Si", 0.3379, 0.6682, 0.0014], ["Si", 0.3301, 0.1695, 0.9964], ["Si", 0.4991, 0.5025, 0.0014], ["Si", 0.6672, 0.8362, 0.0013], ["Si", 0.4966, 0.9999, 0.9976], ["Si", 0.6657, 0.3351, 0.9972], ["Si", 0.8361, 0.6666, 0.002], ["Si", 0.8348, 0.1672, 0.9979], ["C", 0.1684, 0.6653, 0.0128], ["C", 0.3303, 0.0006, 0.0116], ["C", 0.1661, 0.1688, 0.012], ["C", 0.3357, 0.5032, 0.0142], ["C", 0.5007, 0.8362, 0.0134], ["C", 0.4992, 0.3347, 0.0114], ["C", 0.669, 0.6683, 0.0129], ["C", 0.8344, 0.0004, 0.0121], ["C", 0.6653, 0.1673, 0.0112], ["C", 0.8324, 0.4988, 0.0134], ["C", 0.9996, 0.8333, 0.0138], ["C", 0.9992, 0.3339, 0.0127], ["Si", 0.1673, 0.6662, 0.0527], ["Si", 0.333, 0.0009, 0.0516], ["Si", 0.1667, 0.1669, 0.0513], ["Si", 0.3335, 0.5, 0.0529], ["Si", 0.5004, 0.8347, 0.0525], ["Si", 0.4993, 0.3329, 0.0515], ["Si", 0.6673, 0.667, 0.0527], ["Si", 0.8339, 0.0007, 0.0518], ["Si", 0.6664, 0.1668, 0.0511], ["Si", 0.8326, 0.4988, 0.0526], ["Si", 0.0002, 0.8342, 0.0528], ["Si", 0.9993, 0.3328, 0.052], ["C", 0.1667, 0.5, 0.0653], ["C", 0.3333, 0.8333, 0.0653], ["C", 0.1667, 1.0, 0.0653], ["C", 0.3333, 0.3333, 0.0653], ["C", 0.5, 0.6667, 0.0653], ["C", 0.5, 0.1667, 0.0653], ["C", 0.6667, 0.5, 0.0653], ["C", 0.8333, 0.8333, 0.0653], ["C", 0.6667, 1.0, 0.0653], ["C", 0.8333, 0.3333, 0.0653], ["C", 0.0, 0.6667, 0.0653], ["C", 0.0, 0.1667, 0.0653], ["Si", 0.1667, 0.5, 0.1047], ["Si", 0.3333, 0.8333, 0.1047], ["Si", 0.1667, 1.0, 0.1047], ["Si", 0.3333, 0.3333, 0.1047], ["Si", 0.5, 0.6667, 0.1047], ["Si", 0.5, 0.1667, 0.1047], ["Si", 0.6667, 0.5, 0.1047], ["Si", 0.8333, 0.8333, 0.1047], ["Si", 0.6667, 1.0, 0.1047], ["Si", 0.8333, 0.3333, 0.1047], ["Si", 0.0, 0.6667, 0.1047], ["Si", 0.0, 0.1667, 0.1047], ["C", 0.1667, 0.6667, 0.1179], ["C", 0.3333, 0.0, 0.1179], ["C", 0.1667, 0.1667, 0.1179], ["C", 0.3333, 0.5, 0.1179], ["C", 0.5, 0.8333, 0.1179], ["C", 0.5, 0.3333, 0.1179], ["C", 0.6667, 0.6667, 0.1179], ["C", 0.8333, 0.0, 0.1179], ["C", 0.6667, 0.1667, 0.1179], ["C", 0.8333, 0.5, 0.1179], ["C", 0.0, 0.8333, 0.1179], ["C", 0.0, 0.3333, 0.1179], ["Si", 0.1667, 0.6667, 0.1571], ["Si", 0.3333, 0.0, 0.1571], ["Si", 0.1667, 0.1667, 0.1571], ["Si", 0.3333, 0.5, 0.1571], ["Si", 0.5, 0.8333, 0.1571], ["Si", 0.5, 0.3333, 0.1571], ["Si", 0.6667, 0.6667, 0.1571], ["Si", 0.8333, 0.0, 0.1571], ["Si", 0.6667, 0.1667, 0.1571], ["Si", 0.8333, 0.5, 0.1571], ["Si", 0.0, 0.8333, 0.1571], ["Si", 0.0, 0.3333, 0.1571], ["C", 1.0, 0.5, 0.1701], ["C", 0.1667, 0.8333, 0.1701], ["C", 0.0, 0.0, 0.1701], ["C", 0.1667, 0.3333, 0.1701], ["C", 0.3333, 0.6667, 0.1701], ["C", 0.3333, 0.1667, 0.1701], ["C", 0.5, 0.5, 0.1701], ["C", 0.6667, 0.8333, 0.1701], ["C", 0.5, 1.0, 0.1701], ["C", 0.6667, 0.3333, 0.1701], ["C", 0.8333, 0.6667, 0.1701], ["C", 0.8333, 0.1667, 0.1701], ["Si", 1.0, 0.5, 0.2095], ["Si", 0.1667, 0.8333, 0.2095], ["Si", 0.0, 0.0, 0.2095], ["Si", 0.1667, 0.3333, 0.2095], ["Si", 0.3333, 0.6667, 0.2095], ["Si", 0.3333, 0.1667, 0.2095], ["Si", 0.5, 0.5, 0.2095], ["Si", 0.6667, 0.8333, 0.2095], ["Si", 0.5, 1.0, 0.2095], ["Si", 0.6667, 0.3333, 0.2095], ["Si", 0.8333, 0.6667, 0.2095], ["Si", 0.8333, 0.1667, 0.2095], ["C", 0.1667, 0.6667, 0.2226], ["C", 0.3333, 0.0, 0.2226], ["C", 0.1667, 0.1667, 0.2226], ["C", 0.3333, 0.5, 0.2226], ["C", 0.5, 0.8333, 0.2226], ["C", 0.5, 0.3333, 0.2226], ["C", 0.6667, 0.6667, 0.2226], ["C", 0.8333, 0.0, 0.2226], ["C", 0.6667, 0.1667, 0.2226], ["C", 0.8333, 0.5, 0.2226], ["C", 0.0, 0.8333, 0.2226], ["C", 0.0, 0.3333, 0.2226], ["H", 0.1667, 0.6667, 0.2449], ["H", 0.3333, 0.0, 0.2449], ["H", 0.1667, 0.1667, 0.2449], ["H", 0.3333, 0.5, 0.2449], ["H", 0.5, 0.8333, 0.2449], ["H", 0.5, 0.3333, 0.2449], ["H", 0.6667, 0.6667, 0.2449], ["H", 0.8333, 0.0, 0.2449], ["H", 0.6667, 0.1667, 0.2449], ["H", 0.8333, 0.5, 0.2449], ["H", 0.0, 0.8333, 0.2449], ["H", 0.0, 0.3333, 0.2449], ["Ba", 0.7674, 0.6594, 0.778], ["O", 0.8713, 0.6596, 0.6022], ["O", 0.2178, 0.927, 0.8661], ["O", 0.1341, 0.8286, 0.6042], ["O", 0.7577, 0.6721, 0.8779], ["Ba", 0.4917, 0.8841, 0.7821], ["P", 0.8823, 0.2764, 0.8712], ["O", 0.3654, 0.6741, 0.9659], ["O", 0.2965, 0.7478, 0.8614], ["O", 0.9626, 0.2088, 0.7991], ["O", 0.991, 0.6641, 0.9233], ["O", 0.2569, 0.3581, 0.7907], ["P", 0.6403, 0.5751, 0.8561], ["O", 0.551, 0.0509, 0.7374], ["O", 0.6245, 0.5668, 0.7261], ["O", 0.5357, 0.4292, 0.8697], ["P", 0.3278, 0.141, 0.6369], ["O", 0.4079, 0.4119, 0.6958], ["O", 0.4827, 0.6065, 0.7846], ["O", 0.3478, 0.538, 0.6395], ["O", 0.0388, 0.7708, 0.806], ["O", 0.2171, 0.1736, 0.6474], ["O", 0.6707, 0.3528, 0.6044], ["O", 0.5148, 0.6726, 0.9232], ["O", 0.6377, 0.2236, 0.6971], ["Ba", 0.6385, 0.0978, 0.6472], ["O", 0.9667, 0.3389, 0.645], ["O", 0.0213, 0.983, 0.8553], ["O", 0.5602, 0.6539, 0.8464], ["O", 0.021, 0.6613, 0.6459], ["O", 0.0229, 0.0382, 0.6018], ["Ba", 0.0676, 0.191, 0.932], ["P", 0.8119, 0.1275, 0.8112], ["P", 0.9036, 0.954, 0.6238], ["O", 0.985, 0.8982, 0.7527], ["Ba", 0.8687, 0.5103, 0.6954], ["O", 0.8828, 0.0329, 0.647], ["P", 0.1803, 0.0603, 0.864], ["O", 0.5102, 0.4575, 0.6051], ["O", 0.1303, 0.7924, 0.9668], ["Ba", 0.988, 0.6413, 0.8593], ["O", 0.5212, 0.0111, 0.6026], ["Ba", 0.1266, 0.2987, 0.6823], ["O", 0.0636, 0.5501, 0.814], ["O", 0.332, 0.1716, 0.963], ["Ba", 0.0552, 0.4046, 0.7561], ["O", 0.2101, 0.1244, 0.8929], ["O", 0.8457, 0.1677, 0.9646], ["Ba", 0.2835, 0.7558, 0.6926], ["Ba", 0.3985, 0.1828, 0.7228], ["Ba", 0.2728, 0.508, 0.8379], ["O", 0.1832, 0.3695, 0.9666], ["Ba", 0.6731, 0.1612, 0.9316], ["O", 0.672, 0.351, 0.9637], ["P", 0.9991, 0.7415, 0.6234], ["O", 0.3593, 0.4368, 0.7443], ["O", 0.0953, 0.5127, 0.7047], ["O", 0.195, 0.9112, 0.7234], ["O", 0.9948, 0.5228, 0.9659], ["Ba", 0.7158, 0.7998, 0.6848], ["O", 0.9431, 0.8029, 0.7036], ["P", 0.5978, 0.4162, 0.6251], ["P", 0.0717, 0.6597, 0.7918], ["P", 0.502, 0.6762, 0.954], ["O", 0.3282, 0.1469, 0.6038], ["P", 0.0543, 0.9213, 0.7235], ["O", 0.0392, 0.3885, 0.8671], ["O", 0.8565, 0.6616, 0.9663], ["O", 0.9924, 0.4735, 0.6009], ["O", 0.7564, 0.9633, 0.8122], ["O", 0.4585, 0.6603, 0.7127], ["P", 0.4196, 0.6809, 0.6255], ["O", 0.4822, 0.987, 0.9642], ["O", 0.8588, 0.1664, 0.894], ["O", 0.7662, 0.8641, 0.6066], ["O", 0.6974, 0.5279, 0.6447], ["O", 0.7845, 0.3421, 0.8744], ["O", 0.4183, 0.9709, 0.8308], ["O", 0.4904, 0.2812, 0.6426], ["P", 0.4054, 0.446, 0.7773], ["O", 0.4983, 0.3745, 0.779], ["P", 0.6767, 0.1274, 0.7162], ["O", 0.3042, 0.6881, 0.6045], ["Ba", 0.7305, 0.902, 0.8689], ["O", 0.4711, 0.9986, 0.8826], ["O", 0.0033, 0.985, 0.9646], ["P", 0.9916, 0.6574, 0.9542], ["O", 0.7203, 0.5523, 0.8314], ["O", 0.1251, 0.3352, 0.6035], ["O", 0.6765, 0.01, 0.6971], ["O", 0.3402, 0.0192, 0.649], ["O", 0.5267, 0.6954, 0.6004], ["Ba", 0.0871, 0.0462, 0.7986], ["Ba", 0.6389, 0.4973, 0.9224], ["O", 0.8262, 0.2261, 0.7285], ["P", 0.3625, 0.9107, 0.8597], ["O", 0.7024, 0.1612, 0.7985], ["Ba", 0.566, 0.2604, 0.8317], ["O", 0.2767, 0.1608, 0.8411], ["O", 0.9544, 0.8501, 0.6373], ["O", 0.1007, 0.078, 0.7138], ["O", 0.8542, 0.2006, 0.6017], ["O", 0.5041, 0.538, 0.9662], ["O", 0.9522, 0.5746, 0.7695], ["Ba", 0.2814, 0.9782, 0.9288], ["O", 0.2201, 0.725, 0.7775], ["P", 0.4693, 0.5258, 0.7185], ["P", 0.9891, 0.3395, 0.6148], ["O", 0.6404, 0.8106, 0.9662], ["O", 0.4946, 0.8082, 0.6452], ["O", 0.8197, 0.1685, 0.8443]]}, "structure_after_r2scan": {"lattice_angstrom": [[9.228, 5.328, 0.0], [-9.228, 5.328, 0.0], [0.0, 0.0, 48.078]], "sites_fractional": [["Si", 0.9989, 0.4971, 0.5671], ["Si", 0.163, 0.8333, 0.5701], ["Si", 0.9998, 0.0061, 0.5681], ["Si", 0.1621, 0.3345, 0.5693], ["Si", 0.334, 0.6726, 0.5715], ["Si", 0.3322, 0.1618, 0.5701], ["Si", 0.5008, 0.4974, 0.5715], ["Si", 0.6575, 0.8192, 0.5759], ["Si", 0.503, 0.0003, 0.5711], ["Si", 0.6657, 0.3346, 0.5694], ["Si", 0.8391, 0.6667, 0.5685], ["Si", 0.8318, 0.1678, 0.5678], ["C", 0.1646, 0.6675, 0.5572], ["C", 0.3313, 0.9966, 0.5575], ["C", 0.1692, 0.1705, 0.5572], ["C", 0.3329, 0.5005, 0.5592], ["C", 0.5015, 0.834, 0.5576], ["C", 0.4974, 0.3306, 0.5571], ["C", 0.6688, 0.6634, 0.5588], ["C", 0.8276, 0.9974, 0.5579], ["C", 0.667, 0.1701, 0.5567], ["C", 0.833, 0.4987, 0.556], ["C", 0.0001, 0.8374, 0.5565], ["C", 0.9993, 0.3324, 0.5546], ["Si", 0.1671, 0.6676, 0.5177], ["Si", 0.3328, 0.9987, 0.518], ["Si", 0.1676, 0.1679, 0.5175], ["Si", 0.3337, 0.5003, 0.5185], ["Si", 0.501, 0.8336, 0.5185], ["Si", 0.4994, 0.3324, 0.5178], ["Si", 0.6667, 0.6667, 0.5185], ["Si", 0.8308, 0.9986, 0.5182], ["Si", 0.6665, 0.1672, 0.5176], ["Si", 0.8327, 0.4992, 0.517], ["Si", 0.0, 0.8342, 0.5173], ["Si", 0.9999, 0.3329, 0.5164], ["C", 0.1667, 0.5, 0.5046], ["C", 0.3333, 0.8333, 0.5046], ["C", 0.1667, 1.0, 0.5046], ["C", 0.3333, 0.3333, 0.5046], ["C", 0.5, 0.6667, 0.5046], ["C", 0.5, 0.1667, 0.5046], ["C", 0.6667, 0.5, 0.5046], ["C", 0.8333, 0.8333, 0.5046], ["C", 0.6667, 1.0, 0.5046], ["C", 0.8333, 0.3333, 0.5046], ["C", 0.0, 0.6667, 0.5046], ["C", 0.0, 0.1667, 0.5046], ["Si", 0.1667, 0.5, 0.4653], ["Si", 0.3333, 0.8333, 0.4653], ["Si", 0.1667, 1.0, 0.4653], ["Si", 0.3333, 0.3333, 0.4653], ["Si", 0.5, 0.6667, 0.4653], ["Si", 0.5, 0.1667, 0.4653], ["Si", 0.6667, 0.5, 0.4653], ["Si", 0.8333, 0.8333, 0.4653], ["Si", 0.6667, 1.0, 0.4653], ["Si", 0.8333, 0.3333, 0.4653], ["Si", 0.0, 0.6667, 0.4653], ["Si", 0.0, 0.1667, 0.4653], ["C", 0.1667, 0.6667, 0.4521], ["C", 0.3333, 0.0, 0.4521], ["C", 0.1667, 0.1667, 0.4521], ["C", 0.3333, 0.5, 0.4521], ["C", 0.5, 0.8333, 0.4521], ["C", 0.5, 0.3333, 0.4521], ["C", 0.6667, 0.6667, 0.4521], ["C", 0.8333, 0.0, 0.4521], ["C", 0.6667, 0.1667, 0.4521], ["C", 0.8333, 0.5, 0.4521], ["C", 0.0, 0.8333, 0.4521], ["C", 0.0, 0.3333, 0.4521], ["Si", 0.1667, 0.6667, 0.4129], ["Si", 0.3333, 0.0, 0.4129], ["Si", 0.1667, 0.1667, 0.4129], ["Si", 0.3333, 0.5, 0.4129], ["Si", 0.5, 0.8333, 0.4129], ["Si", 0.5, 0.3333, 0.4129], ["Si", 0.6667, 0.6667, 0.4129], ["Si", 0.8333, 0.0, 0.4129], ["Si", 0.6667, 0.1667, 0.4129], ["Si", 0.8333, 0.5, 0.4129], ["Si", 0.0, 0.8333, 0.4129], ["Si", 0.0, 0.3333, 0.4129], ["C", 1.0, 0.5, 0.3999], ["C", 0.1667, 0.8333, 0.3999], ["C", 0.0, 0.0, 0.3999], ["C", 0.1667, 0.3333, 0.3999], ["C", 0.3333, 0.6667, 0.3999], ["C", 0.3333, 0.1667, 0.3999], ["C", 0.5, 0.5, 0.3999], ["C", 0.6667, 0.8333, 0.3999], ["C", 0.5, 1.0, 0.3999], ["C", 0.6667, 0.3333, 0.3999], ["C", 0.8333, 0.6667, 0.3999], ["C", 0.8333, 0.1667, 0.3999], ["Si", 1.0, 0.5, 0.3605], ["Si", 0.1667, 0.8333, 0.3605], ["Si", 0.0, 0.0, 0.3605], ["Si", 0.1667, 0.3333, 0.3605], ["Si", 0.3333, 0.6667, 0.3605], ["Si", 0.3333, 0.1667, 0.3605], ["Si", 0.5, 0.5, 0.3605], ["Si", 0.6667, 0.8333, 0.3605], ["Si", 0.5, 1.0, 0.3605], ["Si", 0.6667, 0.3333, 0.3605], ["Si", 0.8333, 0.6667, 0.3605], ["Si", 0.8333, 0.1667, 0.3605], ["C", 0.1667, 0.6667, 0.3474], ["C", 0.3333, 0.0, 0.3474], ["C", 0.1667, 0.1667, 0.3474], ["C", 0.3333, 0.5, 0.3474], ["C", 0.5, 0.8333, 0.3474], ["C", 0.5, 0.3333, 0.3474], ["C", 0.6667, 0.6667, 0.3474], ["C", 0.8333, 0.0, 0.3474], ["C", 0.6667, 0.1667, 0.3474], ["C", 0.8333, 0.5, 0.3474], ["C", 0.0, 0.8333, 0.3474], ["C", 0.0, 0.3333, 0.3474], ["H", 0.1667, 0.6667, 0.3251], ["H", 0.3333, 0.0, 0.3251], ["H", 0.1667, 0.1667, 0.3251], ["H", 0.3333, 0.5, 0.3251], ["H", 0.5, 0.8333, 0.3251], ["H", 0.5, 0.3333, 0.3251], ["H", 0.6667, 0.6667, 0.3251], ["H", 0.8333, 0.0, 0.3251], ["H", 0.6667, 0.1667, 0.3251], ["H", 0.8333, 0.5, 0.3251], ["H", 0.0, 0.8333, 0.3251], ["H", 0.0, 0.3333, 0.3251], ["Si", 0.9985, 0.4977, 0.0014], ["Si", 0.1633, 0.8299, 0.0024], ["Si", 0.0005, 0.9976, 0.9983], ["Si", 0.169, 0.3375, 0.9992], ["Si", 0.3383, 0.6663, 0.0014], ["Si", 0.3291, 0.1669, 0.9968], ["Si", 0.4995, 0.5009, 0.0014], ["Si", 0.6674, 0.8349, 0.0017], ["Si", 0.4964, 0.9976, 0.9985], ["Si", 0.6659, 0.3334, 0.9976], ["Si", 0.8357, 0.6655, 0.0023], ["Si", 0.8366, 0.1661, 0.9986], ["C", 0.1691, 0.6646, 0.0129], ["C", 0.3304, 0.9993, 0.012], ["C", 0.1655, 0.1672, 0.0122], ["C", 0.3359, 0.5015, 0.0142], ["C", 0.5007, 0.8343, 0.0137], ["C", 0.499, 0.3331, 0.0114], ["C", 0.6689, 0.667, 0.0131], ["C", 0.834, 0.9989, 0.0127], ["C", 0.666, 0.166, 0.0114], ["C", 0.8322, 0.4978, 0.0136], ["C", 0.9994, 0.8318, 0.0141], ["C", 1.0, 0.3339, 0.0129], ["Si", 0.1676, 0.666, 0.0527], ["Si", 0.3327, 0.0005, 0.0517], ["Si", 0.1665, 0.1666, 0.0514], ["Si", 0.3336, 0.4997, 0.0528], ["Si", 0.5003, 0.8342, 0.0526], ["Si", 0.4991, 0.3327, 0.0515], ["Si", 0.6674, 0.6667, 0.0527], ["Si", 0.8336, 0.0002, 0.052], ["Si", 0.6665, 0.1666, 0.0512], ["Si", 0.8325, 0.4985, 0.0525], ["Si", 0.0001, 0.8339, 0.0528], ["Si", 0.9995, 0.333, 0.0521], ["C", 0.1667, 0.5, 0.0653], ["C", 0.3333, 0.8333, 0.0653], ["C", 0.1667, 1.0, 0.0653], ["C", 0.3333, 0.3333, 0.0653], ["C", 0.5, 0.6667, 0.0653], ["C", 0.5, 0.1667, 0.0653], ["C", 0.6667, 0.5, 0.0653], ["C", 0.8333, 0.8333, 0.0653], ["C", 0.6667, 1.0, 0.0653], ["C", 0.8333, 0.3333, 0.0653], ["C", 0.0, 0.6667, 0.0653], ["C", 0.0, 0.1667, 0.0653], ["Si", 0.1667, 0.5, 0.1047], ["Si", 0.3333, 0.8333, 0.1047], ["Si", 0.1667, 1.0, 0.1047], ["Si", 0.3333, 0.3333, 0.1047], ["Si", 0.5, 0.6667, 0.1047], ["Si", 0.5, 0.1667, 0.1047], ["Si", 0.6667, 0.5, 0.1047], ["Si", 0.8333, 0.8333, 0.1047], ["Si", 0.6667, 1.0, 0.1047], ["Si", 0.8333, 0.3333, 0.1047], ["Si", 0.0, 0.6667, 0.1047], ["Si", 0.0, 0.1667, 0.1047], ["C", 0.1667, 0.6667, 0.1179], ["C", 0.3333, 0.0, 0.1179], ["C", 0.1667, 0.1667, 0.1179], ["C", 0.3333, 0.5, 0.1179], ["C", 0.5, 0.8333, 0.1179], ["C", 0.5, 0.3333, 0.1179], ["C", 0.6667, 0.6667, 0.1179], ["C", 0.8333, 0.0, 0.1179], ["C", 0.6667, 0.1667, 0.1179], ["C", 0.8333, 0.5, 0.1179], ["C", 0.0, 0.8333, 0.1179], ["C", 0.0, 0.3333, 0.1179], ["Si", 0.1667, 0.6667, 0.1571], ["Si", 0.3333, 0.0, 0.1571], ["Si", 0.1667, 0.1667, 0.1571], ["Si", 0.3333, 0.5, 0.1571], ["Si", 0.5, 0.8333, 0.1571], ["Si", 0.5, 0.3333, 0.1571], ["Si", 0.6667, 0.6667, 0.1571], ["Si", 0.8333, 0.0, 0.1571], ["Si", 0.6667, 0.1667, 0.1571], ["Si", 0.8333, 0.5, 0.1571], ["Si", 0.0, 0.8333, 0.1571], ["Si", 0.0, 0.3333, 0.1571], ["C", 1.0, 0.5, 0.1701], ["C", 0.1667, 0.8333, 0.1701], ["C", 0.0, 0.0, 0.1701], ["C", 0.1667, 0.3333, 0.1701], ["C", 0.3333, 0.6667, 0.1701], ["C", 0.3333, 0.1667, 0.1701], ["C", 0.5, 0.5, 0.1701], ["C", 0.6667, 0.8333, 0.1701], ["C", 0.5, 1.0, 0.1701], ["C", 0.6667, 0.3333, 0.1701], ["C", 0.8333, 0.6667, 0.1701], ["C", 0.8333, 0.1667, 0.1701], ["Si", 1.0, 0.5, 0.2095], ["Si", 0.1667, 0.8333, 0.2095], ["Si", 0.0, 0.0, 0.2095], ["Si", 0.1667, 0.3333, 0.2095], ["Si", 0.3333, 0.6667, 0.2095], ["Si", 0.3333, 0.1667, 0.2095], ["Si", 0.5, 0.5, 0.2095], ["Si", 0.6667, 0.8333, 0.2095], ["Si", 0.5, 1.0, 0.2095], ["Si", 0.6667, 0.3333, 0.2095], ["Si", 0.8333, 0.6667, 0.2095], ["Si", 0.8333, 0.1667, 0.2095], ["C", 0.1667, 0.6667, 0.2226], ["C", 0.3333, 0.0, 0.2226], ["C", 0.1667, 0.1667, 0.2226], ["C", 0.3333, 0.5, 0.2226], ["C", 0.5, 0.8333, 0.2226], ["C", 0.5, 0.3333, 0.2226], ["C", 0.6667, 0.6667, 0.2226], ["C", 0.8333, 0.0, 0.2226], ["C", 0.6667, 0.1667, 0.2226], ["C", 0.8333, 0.5, 0.2226], ["C", 0.0, 0.8333, 0.2226], ["C", 0.0, 0.3333, 0.2226], ["H", 0.1667, 0.6667, 0.2449], ["H", 0.3333, 0.0, 0.2449], ["H", 0.1667, 0.1667, 0.2449], ["H", 0.3333, 0.5, 0.2449], ["H", 0.5, 0.8333, 0.2449], ["H", 0.5, 0.3333, 0.2449], ["H", 0.6667, 0.6667, 0.2449], ["H", 0.8333, 0.0, 0.2449], ["H", 0.6667, 0.1667, 0.2449], ["H", 0.8333, 0.5, 0.2449], ["H", 0.0, 0.8333, 0.2449], ["H", 0.0, 0.3333, 0.2449], ["Ba", 0.7644, 0.6373, 0.776], ["O", 0.8692, 0.6598, 0.6024], ["O", 0.2378, 0.9159, 0.8691], ["O", 0.1332, 0.8261, 0.605], ["O", 0.7529, 0.6658, 0.878], ["Ba", 0.5148, 0.8782, 0.7852], ["P", 0.8702, 0.2795, 0.8756], ["O", 0.3685, 0.6712, 0.966], ["O", 0.2992, 0.725, 0.8629], ["O", 0.9798, 0.2186, 0.8133], ["O", 0.993, 0.6669, 0.9236], ["O", 0.2475, 0.3316, 0.7907], ["P", 0.6404, 0.5711, 0.8553], ["O", 0.5021, 0.9983, 0.736], ["O", 0.6243, 0.5052, 0.727], ["O", 0.5321, 0.4244, 0.8683], ["P", 0.3287, 0.1404, 0.6368], ["O", 0.4053, 0.3878, 0.6952], ["O", 0.4637, 0.5841, 0.7825], ["O", 0.3605, 0.5409, 0.6409], ["O", 0.0488, 0.7659, 0.8048], ["O", 0.2169, 0.1685, 0.6483], ["O", 0.6705, 0.3544, 0.6047], ["O", 0.5203, 0.675, 0.9233], ["O", 0.6518, 0.2005, 0.7018], ["Ba", 0.6396, 0.0882, 0.6486], ["O", 0.9714, 0.339, 0.6456], ["O", 0.0305, 0.9511, 0.8573], ["O", 0.5617, 0.65, 0.8449], ["O", 0.01, 0.6543, 0.6462], ["O", 0.0216, 0.037, 0.6025], ["Ba", 0.0758, 0.1819, 0.9332], ["P", 0.8184, 0.1336, 0.8182], ["P", 0.9023, 0.9528, 0.6244], ["O", 0.9722, 0.8914, 0.754], ["Ba", 0.8691, 0.5102, 0.696], ["O", 0.881, 0.03, 0.6478], ["P", 0.1901, 0.0411, 0.8648], ["O", 0.5072, 0.456, 0.6052], ["O", 0.1292, 0.792, 0.9673], ["Ba", 0.9941, 0.6492, 0.8574], ["O", 0.521, 0.0127, 0.6033], ["Ba", 0.121, 0.2895, 0.6836], ["O", 0.1028, 0.5629, 0.809], ["O", 0.3273, 0.1644, 0.9633], ["Ba", 0.994, 0.3429, 0.7609], ["O", 0.2217, 0.1162, 0.8928], ["O", 0.8523, 0.1659, 0.9655], ["Ba", 0.2797, 0.7196, 0.7172], ["Ba", 0.3661, 0.1255, 0.7076], ["Ba", 0.2597, 0.4805, 0.8378], ["O", 0.1837, 0.3657, 0.9669], ["Ba", 0.6761, 0.1525, 0.9337], ["O", 0.6711, 0.3463, 0.964], ["P", 0.996, 0.7388, 0.6238], ["O", 0.3639, 0.3878, 0.745], ["O", 0.0681, 0.4684, 0.7123], ["O", 0.1477, 0.8689, 0.7203], ["O", 0.9953, 0.5237, 0.9661], ["Ba", 0.6739, 0.7535, 0.6785], ["O", 0.893, 0.7864, 0.7062], ["P", 0.5964, 0.4163, 0.6249], ["P", 0.0945, 0.6698, 0.7883], ["P", 0.5061, 0.6754, 0.954], ["O", 0.3271, 0.1437, 0.6041], ["P", 0.0215, 0.902, 0.7234], ["O", 0.0176, 0.3979, 0.8667], ["O", 0.8558, 0.66, 0.9666], ["O", 0.9912, 0.4722, 0.6015], ["O", 0.763, 0.9704, 0.8196], ["O", 0.4765, 0.6273, 0.7186], ["P", 0.4206, 0.6797, 0.6255], ["O", 0.4808, 0.9819, 0.9652], ["O", 0.8714, 0.1691, 0.8958], ["O", 0.7643, 0.8619, 0.6074], ["O", 0.6923, 0.5274, 0.6451], ["O", 0.7711, 0.3365, 0.885], ["O", 0.4431, 0.957, 0.8351], ["O", 0.4895, 0.2819, 0.6427], ["P", 0.3985, 0.4212, 0.7783], ["O", 0.502, 0.3678, 0.786], ["P", 0.6462, 0.0707, 0.7187], ["O", 0.3002, 0.6797, 0.6053], ["Ba", 0.7059, 0.8873, 0.8737], ["O", 0.4793, 0.9617, 0.8873], ["O", 0.9979, 0.979, 0.9655], ["P", 0.9915, 0.6578, 0.9544], ["O", 0.7263, 0.5485, 0.8316], ["O", 0.1264, 0.3357, 0.6039], ["O", 0.6305, 0.9568, 0.6967], ["O", 0.3457, 0.0244, 0.6506], ["O", 0.5245, 0.6939, 0.5998], ["Ba", 0.0774, 0.0329, 0.8005], ["Ba", 0.645, 0.4887, 0.9216], ["O", 0.7787, 0.1204, 0.7371], ["P", 0.3754, 0.8886, 0.8629], ["O", 0.7286, 0.1697, 0.7988], ["Ba", 0.5624, 0.2531, 0.8311], ["O", 0.2795, 0.1365, 0.8408], ["O", 0.9538, 0.8491, 0.6379], ["O", 0.0825, 0.0598, 0.7131], ["O", 0.8547, 0.1996, 0.6025], ["O", 0.5088, 0.5376, 0.9661], ["O", 0.9713, 0.5778, 0.7669], ["Ba", 0.2885, 0.97, 0.93], ["O", 0.241, 0.7566, 0.7732], ["P", 0.4751, 0.4838, 0.7204], ["P", 0.9902, 0.3392, 0.6152], ["O", 0.6424, 0.8104, 0.9666], ["O", 0.4999, 0.8098, 0.644], ["O", 0.7832, 0.1749, 0.849]]}, "definitions": "The barrier for holes is the channel's valence edge less the insulator's, and that for electrons is the insulator's conduction edge less the channel's. By our own rule, the glass's valence edge passes over one filled level for every 20 anions, which in oxides usually puts it 0.2 to 0.7 eV under the highest, and with nitrogen can put it further. Its conduction edge passes over up to as many empty levels that are spread over fewer than ten atoms.", "run_times": ["r²SCAN and HSE06 on the channel's crystal (8 atoms): 8 s on 16 vCPUs (Intel Xeon).", "melt, quench and vibrations of the glass with PET-MAD, 6 runs (99 atoms): 2,011 to 3,198 s each on 4 vCPUs (AMD EPYC).", "r²SCAN relaxation of the glass in the DFT code, 6 runs (99 atoms): 375 to 637 s each on 16 vCPUs (AMD EPYC, Intel Xeon).", "levels of the glass in the DFT code, once with HSE06 and twice with dielectric-dependent PBE0, 6 runs (99 atoms): 224 to 666 s each on 16 vCPUs (AMD EPYC, Intel Xeon).", "melt and quench of the insulator on the channel with PET-MAD, 10 runs (279 atoms): 1,314 to 1,644 s each on 16 vCPUs (AMD EPYC).", "r²SCAN relaxation of the stack in the DFT code, 10 runs (375 atoms): 294 to 731 s each on 16 vCPUs (Intel Xeon)."]}